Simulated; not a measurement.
{"formula": "Mg2AuZn", "space_group": "P2_1/m", "property": "Bader charges", "method": {"name": "r²SCAN, with Bader's analysis of the density", "program": "our DFT code", "known_error": "In our tests on over 100 crystals, our DFT code's and VASP's mean charges of an element differed by 0.01 e in the median, and by about 0.3 e at most, in perchlorates, where our DFT code's match a calculation with all the electrons."}, "notes": ["A Bader charge is not an oxidation state: in a salt it's usually smaller, and in an alloy it also counts how the atoms share the space.", "Our own script averages the atoms' charges, and gives any maximum of the density on a bond between two like atoms of a non-metal or metalloid to those atoms.", "Electrons between the atoms, as in an electride, count as an atom's unless the density has a maximum there.", "The values leave out spin–orbit coupling."], "caution": "The crystal's structure or ground state is in some doubt; see the notes after the results.", "values": {"mean_charges_e": {"Mg": 1.54, "Au": -2.27, "Zn": -0.81}, "mean_basin_volumes_Å3": {"Mg": 6.7, "Au": 34.7, "Zn": 23.9}}, "structure": {"cell": {"a": 5.473, "b": 4.417, "c": 6.231, "beta": 107.07}, "sites": [["Mg", "2e", 0.1601, 0.25, 0.4164], ["Mg", "2e", 0.1991, 0.25, 0.9203], ["Au", "2e", 0.6332, 0.25, 0.2975], ["Zn", "2e", 0.6478, 0.25, 0.7674]], "relaxed_in": "r²SCAN", "starting_structure": "a calculated one from the Alexandria database"}, "ground_state": {"method": "r²SCAN", "program": "our DFT code", "energy_above_hull_meV_per_atom": 31, "magnetic_order": "none"}, "notes_on_the_results": {"notes": ["The remaining notes are on the crystal's structure and ground state.", "Another structure of this formula, one built by analogy with a form of Mg₂CuZn, in space group Cmcm, lies 26 meV per atom below the crystal."]}, "run_times": {"this_property": ["Our DFT code, r²SCAN single point with Bader charges (8 atoms, 588 k-points): 15 s on 16 vCPUs (AMD EPYC)."]}}